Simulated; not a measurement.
{"formula": "Pd2TeSe3", "space_group": "C2/m", "property": "orbital make-up of the electronic states", "method": {"name": "r²SCAN+rVV10, with Löwdin's projections of the states", "program": "our DFT code", "known_error": "In our tests on 61 crystals, our DFT code and VASP agreed within 0.05 eV on a centre and 1 point on a share nine times in ten, but another choice of orbitals often changes a share by 10 to 60% of itself, and typically moves a centre by 0.1 eV, or by 0.3 for an early metal's d and 0.7 for a metal's p."}, "notes": ["Our DFT code projects the states on free atoms' orbitals, made orthogonal by Löwdin's method, and our own script averages over energy, so counts and shares are approximate.", "A shell's centre is the mean energy of the middle 80% of its filled states, over all its element's atoms, and its marks are the means around their 10% and 90% points. Its count includes its share of the bonds, so a formally empty shell has one too.", "Energies are from the Fermi level, and states are counted down to −12 eV, or −17 for Te 5s, Te 5p and Se 4p. A shell may have gaps between its marks, so its centre is a mean and needn't be a level. Weight in a distant band can pull a mark far out, and the centre too.", "Densities of states are of both spins, and are converged to about 5%, except beside narrow peaks and in dips. Those at the Fermi level are averaged over about 0.1 eV, so beside a steep edge they take in its tail.", "The rest of the states lies in shells that aren't named, such as most elements' outer s, or in no orbital, as between the atoms. Most metals' empty p shells aren't projected on, so their neighbours' counts and shares take in part of that weight.", "These states are calculated without spin–orbit coupling, which would split Se 4p and Te 5p."], "values": {"filled_shells": {"Pd 4d": {"electrons_per_atom": 8.9, "centre_eV": -3.9, "lower_mark_eV": -5.6, "upper_mark_eV": -2.2}, "Te 5s": {"electrons_per_atom": 1.9, "centre_eV": -11.7, "lower_mark_eV": -12.9, "upper_mark_eV": -6.5}, "Te 5p": {"electrons_per_atom": 3.9, "centre_eV": -3.64, "lower_mark_eV": -6.2, "upper_mark_eV": -0.9}, "Se 4p": {"electrons_per_atom": 4.3, "centre_eV": -3.52, "lower_mark_eV": -6.0, "upper_mark_eV": -1.0}}, "states_at_the_fermi_level_per_eV_per_atom": 0.4, "mean_states_per_eV_per_atom_in_ranges_from_the_fermi_level": {"−1.5 to 0 eV": 0.45, "−0.3 to 0 eV": 0.34, "0 to 0.3 eV": 0.46, "0 to 1.5 eV": 0.55}, "shares_at_the_fermi_level_percent": {"Se 4p": 52, "Pd 4d": 25, "Te 5p": 16, "Te 5s": 1, "the rest": 6}, "states_at_the_fermi_level_per_eV_per_atom_of_its_element": {"Pd 4d": 0.3, "Te 5s": 0.028, "Te 5p": 0.37, "Se 4p": 0.41}}, "structure": {"cell": {"a": 11.953, "b": 3.834, "c": 11.902, "beta": 112.47}, "sites": [["Pd", "4i", 0.1246, 0, 0.3771], ["Pd", "4i", 0.3702, 0, 0.1203], ["Te", "4i", 0.1154, 0, 0.7214], ["Se", "4i", 0.1416, 0, 0.0251], ["Se", "4i", 0.3554, 0, 0.4757], ["Se", "4i", 0.3994, 0, 0.7721]], "relaxed_in": "r²SCAN+rVV10", "starting_structure": "a calculated one from the Alexandria database"}, "ground_state": {"method": "r²SCAN+rVV10", "program": "our DFT code", "energy_above_hull_meV_per_atom": 8, "magnetic_order": "none"}, "notes_on_the_results": {"notes": ["Within 1.5 eV of the Fermi level the density of states, per eV and atom and averaged over about 0.1 eV, is highest (0.68) at −1.35 eV. Within 1.5 eV of the Fermi level it is lowest (0.25) at −0.35 eV."]}, "run_times": {"this_property": ["Our DFT code, r²SCAN+rVV10 single point with density of states (12 atoms, 10×10×10 k-mesh, 18×18×18 k-mesh for the density of states): 4.8 min on 16 vCPUs (Intel Xeon)."]}}